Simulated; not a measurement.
{"material": "A free film of tetragonal (P4₂/nmc) Hf0.5Zr0.5O2 with (110) faces, 8 layers of cations thick, at its crystal's own lattice, bare", "series": ["A free film of tetragonal (P4₂/nmc) Hf0.5Zr0.5O2 with (110) faces, at its crystal's own lattice, bare. What changes is the thickness.", "A free film of a compound in the phase tetragonal (P4₂/nmc) with (110) faces, 8 layers of cations thick, at its crystal's own lattice, bare. What changes is the compound.", "A free film of Hf0.5Zr0.5O2 with faces that come from the fluorite cube's {100}, 8 layers of cations thick, at its crystal's own lattice, bare. What changes is the phase and its face.", "A free film of tetragonal (P4₂/nmc) Hf0.5Zr0.5O2 with (110) faces, 8 layers of cations thick, bare. What changes is the strain.", "A free film of tetragonal (P4₂/nmc) Hf0.5Zr0.5O2 with (110) faces, 8 layers of cations thick, at its crystal's own lattice, with both faces ended alike. What changes is the ending."], "method": "Plane-wave PAW DFT in VASP 6.6.1, with static nuclei and a 600 eV cutoff, on a neutral periodic film of Hf8Zr8O32 with 14 Å of vacuum and a dipole correction. It was cut from the crystal's r²SCAN+rVV10 structure (indexed on a cell of 3.580, 3.580 and 5.181 Å at 90.0°, 90.0° and 90.0°), with a face of 5.062 × 5.181 Å at 90.0°. Hf and Zr fill alternate planes, which cross the film. Energies are on a 2×2 k-mesh that is shifted off Γ. Levels are on a 2×2 one with Γ, which can miss a band's edge, and so are HSE06's energies, as differences from r²SCAN+rVV10's. One-shot HSE06 is HSE06's energy and levels on r²SCAN+rVV10's orbitals, without self-consistency. There is no vibrational energy, substrate or electrode. The learned potential PET-MAD, with an electrostatic term of ours, relaxed 149 arrangements of a face on 1 cut between the layers of cations, with the inside held, and then 32 whole films. It also relaxed 27 starts made from the forms that like films take at another thickness or strain, in a smaller cell or in a like compound, or from its own with Hf and Zr exchanged. With steps from PET-MAD, r²SCAN+rVV10 relaxed 10 structures, and this is the lowest that keeps the phase. The others ended +0.03, +0.05, +0.06, +0.08, +0.11, -1.13, -1.34, -1.42 and -1.83 eV from it. No larger cell was searched, and no other phase unless this film or a like one fell into it. Every atom was free, with no symmetry. The other functionals' values are single points on that structure and on its crystal's. By our own marks, a film keeps its phase if at most a twentieth of its middle layers' bonds break, as few are new, and as vectors they lie within 0.3 Å of the crystal's on average, and keep 40% of the differences between their lengths. A bond that moves by over 1.2 Å counts as broken.", "known_errors": ["r²SCAN+rVV10's bare surface energies, as means over Wulff shapes, against 17 measured on oxides, nearly all by calorimetry on powders: 28% off on average (our mark is 25%), and 7 are too large in size; the changes between them are 79% off (mark 50%), and 37 of 49 go the right way. This missed our marks. The measurements disagree too: monoclinic ZrO2 has 3.45 J/m² by its heat of solution (Radha et al., 2009), and 1.93 by that of adsorbing water (Drazin and Castro, 2015).", "r²SCAN+rVV10's shifts of the outer atoms, against 18 from diffraction on TiO2, Al2O3, MgO and ZnO: 64% off on average (our mark is 40%), and 12 are too large in size; 16 of 18 have the right sign. This missed our marks.", "The crystals' ionisation energies in HSE06, one-shot or self-consistent, against 9 from photoemission on oxides and GaN: 7% off on average (our mark is 10%), and 3 are too large in size; the changes between them are 71% off (mark 50%), and 24 of 27 go the right way. This missed our marks.", "A search with twice the effort, from another seed, found a lower form, by over 0.02 J/m², in 0 of 40 bare films that keep their phase. The largest gain was 0.00 J/m², or 0% of their mean surface energy.", "The records give the forms so found, but a film with no such start may have missed as much.", "In PBEsol, Quantum ESPRESSO's energies for each area differ from VASP's by 1.1% on average, in 82 of our bare films.", "On average over the 306 of our bare Hf0.5Zr0.5O2 films that had both, one-shot HSE06 differs from self-consistent HSE06 by 0.2% in the energy for each area, +0.05 eV (+0.6%) in the ionisation energy and +0.13 eV (+2.4%) in the gap."], "doubts": ["Some of these results are doubtful; see the notes after them."], "thickness_at_the_crystal's_density_nm": 2.02, "r²SCAN+rVV10_phase": "Of the 80 bonds that its middle has as cut, it has broken 4, and it has made 0 new. As vectors they lie 0.25 Å from the crystal's, and have 90% of the differences between their lengths. The coordination there is 6.5. So it keeps its phase. It is only metastable, as another film that was found lies 1.83 eV a cell (115 meV per cation) lower in r²SCAN+rVV10, at the same lattice. Of the 80 bonds that that one's middle has as cut, it has broken 10, and it has made 0 new. As vectors they lie 0.73 Å from the crystal's, and have -22% of the differences between their lengths. The coordination there is 6.6. So it has left its phase, as it was cut. Of the compound's crystals that we calculated, each turned and strained to fit, the nearest to its middle is monoclinic (P2₁/c), with the atoms a root-mean-square 0.19 Å off, and the next is non-polar orthorhombic (Pbcn), at 0.33 Å. That is no close fit.", "energies": {"about": "The film's energy over that of its crystal, for the area of its two faces, so it's their mean.", "surface_energy_J_per_m2": {"r²SCAN+rVV10": 2.06, "r²SCAN": 1.763, "PBEsol": 1.727, "LDA": 2.081, "one-shot HSE06": 1.626, "HSE06": 1.626, "spread_as_percent_of_the_main_value": 22}, "the_compound's_usual_phase": "monoclinic (P2₁/c)", "the_film's_energy_over_that_phase's_crystal_meV_per_cation": {"r²SCAN+rVV10": 516.5, "r²SCAN": 474.8, "PBEsol": 460.0, "LDA": 510.5, "one-shot HSE06": 458.6, "HSE06": 457.5}, "its_own_crystal's_part_of_that_meV_per_cation": {"r²SCAN+rVV10": 94.9, "r²SCAN": 114.1, "PBEsol": 106.6, "LDA": 84.7, "one-shot HSE06": 125.9, "HSE06": 124.8}}, "r²SCAN+rVV10_stress": {"about": "The film's stress beyond its crystal's, as the mean of its two faces. It's positive where a face would shrink, and x is along the cell's first axis.", "surface_stress_N_per_m": {"xx": 2.63, "yy": 5.02, "xy": 0.03}}, "levels_eV": {"the_top's_vacuum_over_the_bottom's": {"r²SCAN+rVV10": -0.01, "r²SCAN": -0.01, "PBEsol": -0.01, "LDA": -0.01, "HSE06": -0.01}, "about_the_edges": "Against the vacuum beside each face. The film's own edges are its last filled and first empty levels, wherever in the film they lie. The crystal's edges are those of the bulk, placed by the mean potential at the middle layers' cations, so they leave out surface states and confinement.", "the_film's_own_edges": {"r²SCAN+rVV10": {"top": {"ionisation_energy": 7.4, "electron_affinity": 3.42}, "bottom": {"ionisation_energy": 7.41, "electron_affinity": 3.43}, "gap": 3.98}, "one-shot HSE06": {"top": {"ionisation_energy": 8.18, "electron_affinity": 2.97}, "bottom": {"ionisation_energy": 8.19, "electron_affinity": 2.98}, "gap": 5.21}, "HSE06": {"top": {"ionisation_energy": 8.12, "electron_affinity": 3.04}, "bottom": {"ionisation_energy": 8.13, "electron_affinity": 3.05}, "gap": 5.09}}, "the_crystal's_edges": {"r²SCAN+rVV10": {"top": {"ionisation_energy": 7.99, "electron_affinity": 3.17}, "bottom": {"ionisation_energy": 7.99, "electron_affinity": 3.18}, "gap": 4.81}, "one-shot HSE06": {"top": {"ionisation_energy": 8.69, "electron_affinity": 2.66}, "bottom": {"ionisation_energy": 8.7, "electron_affinity": 2.67}, "gap": 6.03}, "HSE06": {"top": {"ionisation_energy": 8.69, "electron_affinity": 2.75}, "bottom": {"ionisation_energy": 8.7, "electron_affinity": 2.76}, "gap": 5.94}}}, "r²SCAN+rVV10_structure": {"about": "Coordinations are Hoppe's effective ones, with their weighted bond lengths. An anion's charge is Bader's, with its hydrogens'. A face's anions are those down to 1.2 Å under its outer layer of cations.", "space_group_within_0.05_A": "P2_1", "its_cut_leaves_two_like_faces": true, "the_crystal": {"coordination": 6.7, "bond_A": 2.15, "bader_charge_e": 2.68, "anions": ["8 O on 4 cations at 2.22 Å, -1.34 e"]}, "layers_of_cations_from_the_top": {"coordination": [4.9, 6.3, 6.5, 6.5, 6.5, 6.5, 6.3, 4.9], "bond_A": [2.063, 2.127, 2.142, 2.144, 2.144, 2.142, 2.127, 2.063], "bader_charge_e": [2.6, 2.67, 2.67, 2.68, 2.68, 2.67, 2.67, 2.6]}, "spacings_between_them_A": [2.657, 2.579, 2.568, 2.547, 2.569, 2.578, 2.657], "their_changes_from_the_crystal's_percent": [5.0, 1.9, 1.4, 0.6, 1.5, 1.9, 5.0], "each_face's_anions_and_any_foreign_ones_inside": {"top": ["2 O on 2 cations at 2.03 Å, -1.27 e", "1 O on 3 cations at 2.08 Å, -1.32 e", "1 O on 4 cations at 2.25 Å, -1.35 e"], "bottom": ["2 O on 2 cations at 2.03 Å, -1.27 e", "1 O on 3 cations at 2.08 Å, -1.32 e", "1 O on 4 cations at 2.25 Å, -1.35 e"]}, "cell_A": [[5.062, 0.0, 0.0], [0.0, 5.181, 0.0], [0.0, 0.0, 34.1]], "fractional_positions": {"O": "0.2828 0.6579 0.7952; 0.7758 0.1820 0.7904; 0.2670 0.1559 0.7423; 0.7573 0.7100 0.7370; 0.2542 0.6705 0.7195; 0.7233 0.2417 0.7123; 0.2418 0.2225 0.6599; 0.7425 0.7823 0.6567; 0.2341 0.7283 0.6465; 0.7737 0.2993 0.6374; 0.2776 0.2909 0.5793; 0.7740 0.6952 0.5779; 0.2708 0.7962 0.5742; 0.8084 0.1771 0.5658; 0.2822 0.6885 0.5029; 0.2761 0.2070 0.5008; 0.7760 0.7972 0.4992; 0.7826 0.3157 0.4970; 0.3088 0.8268 0.4341; 0.7713 0.2072 0.4258; 0.2745 0.3086 0.4221; 0.7781 0.7124 0.4207; 0.2756 0.7032 0.3626; 0.7359 0.2741 0.3535; 0.2443 0.2202 0.3433; 0.7440 0.7796 0.3402; 0.2256 0.7609 0.2877; 0.7564 0.3320 0.2805; 0.2594 0.2925 0.2630; 0.7691 0.8465 0.2577; 0.2777 0.8202 0.2096; 0.7848 0.3443 0.2048", "Zr": "0.0332 0.9031 0.7695; 0.4633 0.9628 0.6922; 0.0113 0.0112 0.6123; 0.5184 0.9907 0.5361; 0.0187 0.0131 0.4639; 0.5121 0.9922 0.3877; 0.9652 0.0396 0.3078; 0.5350 0.0989 0.2305", "Hf": "0.5267 0.4226 0.7629; 0.9687 0.4940 0.6844; 0.4965 0.5291 0.6130; 0.0209 0.4925 0.5385; 0.5210 0.5114 0.4615; 0.9971 0.4746 0.3870; 0.4706 0.5084 0.3156; 0.0285 0.5795 0.2371"}}, "notes_on_the_results": {"doubts": ["Any faces with which it leaves its phase are passed over, so its faces needn't be those that it has at other thicknesses.", "No barrier towards the lower film was calculated, so this one may only rest on a shoulder on the way there."]}, "run_times": ["a crystal's r²SCAN+rVV10 relaxation in VASP, with steps from PET-MAD, 5 runs (12 to 24 atoms): 246 to 776 s each on 16 vCPUs (AMD EPYC, Intel Xeon).", "a search of the faces with the learned potential PET-MAD, 2 runs (48 atoms): 308 to 429 s each on 16 vCPUs (AMD EPYC).", "a film's r²SCAN+rVV10 relaxation in VASP, with steps from PET-MAD, 12 runs (48 atoms): 392 to 2,201 s each on 16 vCPUs (AMD EPYC, Intel Xeon).", "relaxations with the learned potential PET-MAD, 3 runs (48 atoms): 95 to 226 s each on 8 vCPUs (AMD EPYC, Intel Xeon).", "a film's single points in VASP, in r²SCAN+rVV10, r²SCAN, PBEsol and the LDA, with Bader's charges by critic2 (48 atoms): 846 s on 16 vCPUs (AMD EPYC).", "a film's one-shot HSE06 single point in VASP, after one in r²SCAN+rVV10 (48 atoms): 832 s on 16 vCPUs (AMD EPYC).", "a film's HSE06 single point in VASP, after one in r²SCAN+rVV10 (48 atoms): 3,930 s on 32 vCPUs (AMD EPYC).", "a crystal's single points in VASP, in r²SCAN+rVV10, r²SCAN, PBEsol and the LDA, with Bader's charges by critic2 (12 atoms): 136 s on 8 vCPUs (Intel Xeon).", "a crystal's one-shot HSE06 single point in VASP, after one in r²SCAN+rVV10, 3 runs (12 atoms): 97 to 210 s each on 8 vCPUs (AMD EPYC).", "a crystal's HSE06 single point in VASP, after one in r²SCAN+rVV10 (12 atoms): 750 s on 16 vCPUs (AMD EPYC).", "a crystal's single points in VASP, in r²SCAN+rVV10, r²SCAN, PBEsol and the LDA, with Bader's charges by critic2, 2 runs (12 atoms): 192 to 322 s each on 16 vCPUs (AMD EPYC).", "a crystal's HSE06 single point in VASP, after one in r²SCAN+rVV10, 2 runs (12 atoms): 929 to 1,123 s each on 32 vCPUs (AMD EPYC)."]}